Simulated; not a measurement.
{"formula": "NiPt2Au", "space_group": "R-3m", "property": "relaxed structure and formation energy", "method": {"name": "r²SCAN", "program": "our DFT code", "known_error": "On magnetic metals in our tests, it missed measured formation enthalpies by 0.08 eV per atom and volumes by 2% on average. Its competing phases and elements may have used any of our builds. Put on one zero, their energies agreed within 0.13 meV per atom in nine of ten, but about one magnetic run in fifty ended in another state."}, "notes": ["A learned potential took the relaxation's first steps, and DFT finished it. No distortion of lower symmetry was looked for, except any that an order of spins or orbitals brings, so the crystal may be unstable against one.", "The values with spin–orbit coupling rest on a further run, with no atom moved and the spins started along c. All the others leave it out. In our tests on six compounds, our DFT code and VASP differed by 0.01 eV per atom on average in the coupling's effect on the formation energy.", "The hull is built from a list of measured and predicted phases of these elements, in the same method. Most of those were relaxed by a learned potential and then loosely by DFT, which in a few left the potential's cell as it was.", "In our tests the cohesive energies of 22 transition metals missed by 0.4 eV per atom on average, and a compound carries its elements' errors in proportion.", "The states at the Fermi level are averaged over about 0.1 eV.", "The formation energy is relative to ferromagnetic fcc Ni, fcc Pt and fcc Au.", "Our list of phases has no other structure of this formula, so none was compared.", "r²SCAN can give a metal moments that are too large, or that the real one lacks, and can choose the wrong order."], "structure": {"cell": {"a": 2.774, "c": 26.977}, "sites": [["Ni", "3a", 0, 0, 0], ["Pt", "6c", 0, 0, 0.2583], ["Au", "3b", 0, 0, 0.5]], "relaxed_in": "r²SCAN", "before_relaxation": {"source": "a calculated one from the Alexandria database", "space_group": "R-3m", "cell": {"a": 2.786, "c": 27.252}, "sites": [["Ni", "3a", 0, 0, 0], ["Pt", "6c", 0, 0, 0.2578], ["Au", "3b", 0, 0, 0.5]]}}, "values": {"formation_energy_eV_per_atom": -0.067, "energy_above_hull_meV_per_atom": 27, "cohesive_energy_eV_per_atom": 4.93, "band_gap_eV": 0.0, "states_at_fermi_level_per_eV_per_atom": 0.53, "unenhanced_sommerfeld_coefficient_mJ_per_K2_per_mol_of_atoms": 1.25, "density_g_per_cm3": 17.89, "volume_Å3_per_atom": 14.99, "magnetic_order": "ferromagnetic", "kind_of_order_is_decided_in_this_method": true, "net_moment_μB_per_formula_unit": 1.56, "formation_energy_with_spin_orbit_eV_per_atom": -0.056, "band_gap_with_spin_orbit_eV": 0.0, "states_at_fermi_level_with_spin_orbit_per_eV_per_atom": 0.58, "dimensions_of_bonding": 3, "is_polar": false, "nearest_neighbours_Å": {"Ni–Pt": 2.58, "Au–Au": 2.77}, "neighbours": {"Ni": "6 Pt at 2.58 Å and 6 Ni at 2.77 Å [cuboctahedron]", "Pt": "3 Ni at 2.58 Å, 6 Pt at 2.77 Å and 3 Au at 2.95 Å [cuboctahedron]", "Au": "6 Au at 2.77 Å and 6 Pt at 2.95 Å [cuboctahedron]"}, "lowest_mixture_of_other_formulas": [{"formula": "NiPt2", "space_group": "I4/mmm", "share_of_atoms": 0.75, "formation_energy_eV_per_atom": -0.125, "structure_is_from": "Alexandria"}, {"formula": "Au", "share_of_atoms": 0.25}], "energy_above_that_mixture_meV_per_atom": 27}, "run_times": {"relaxation_and_ground_state": ["The learned potential PET-OMat, first guess at the structure, which DFT may not use (4 atoms): 11 s on 4 vCPUs (AMD EPYC).", "Our DFT code, r²SCAN single point, 6 runs: from 7 s (4 atoms, 784 k-points, light settings) to 20 s (8 atoms, 392 k-points, spin-polarised, light settings) on 4 vCPUs (AMD EPYC), summing to 81 s.", "Our DFT code, r²SCAN single point, 6 runs (spin-polarised): from 13 s (8 atoms, 392 k-points, light settings) to 65 s (16 atoms, 400 k-points, light settings) on 16 vCPUs (AMD EPYC), summing to 3.1 min.", "Our DFT code, r²SCAN relaxation (4 atoms, 675 k-points, spin-polarised, 5 steps): 19 s on 4 vCPUs (AMD EPYC).", "Our DFT code, r²SCAN relaxation, 2 runs (spin-polarised): 18 s (4 atoms, 3,456 k-points, 6 steps) and 34 s (8 atoms, 1,728 k-points, 5 steps) on 16 vCPUs (AMD EPYC).", "Our DFT code, r²SCAN single point with band energies (4 atoms, 3,456 k-points, bands at 338 k-points, spin-polarised): 18 s on 16 vCPUs (AMD EPYC).", "Our DFT code, r²SCAN single point with density of states (4 atoms, 2,646 k-points, spin-polarised): 15 s on 16 vCPUs (AMD EPYC).", "Our DFT code, r²SCAN+SOC single point with density of states (4 atoms, 2,646 k-points): 45 s on 16 vCPUs (AMD EPYC).", "Together these used 91 vCPU-minutes."]}}